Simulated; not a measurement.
{"formula": "InHfF6", "space_group": "Fm-3m", "property": "relaxed structure and formation energy", "method": {"name": "r²SCAN", "program": "dft", "known_error": "On oxides and halides in our tests, it missed measured formation enthalpies by 0.07 eV per atom and volumes by 1% on average. Its competing phases and elements may have used any of our builds. Put on one zero, their energies agreed within 0.13 meV per atom in nine of ten, but about one magnetic run in fifty ended in another state."}, "notes": ["A learned potential took the relaxation's first steps, and DFT finished it. No distortion of lower symmetry was looked for, except any that an order of spins or orbitals brings, so the crystal may be unstable against one.", "The values with spin–orbit coupling rest on a further run, with no atom moved and the spins started along c. All the others leave it out.", "The hull is built from a list of measured and predicted phases of these elements, in the same method. Most of those were relaxed by a learned potential and then loosely by DFT, which in a few left the potential's cell as it was.", "In our tests the cohesive energies of 22 transition metals missed by 0.4 eV per atom on average, and a compound carries its elements' errors in proportion.", "The formation energy is relative to tetragonal In, hcp Hf and F₂ molecules.", "Our list of phases has no other structure of this formula, so none was compared.", "Its gap is called direct or indirect in the zone of the magnetic cell, which is twice as large as the crystal's primitive cell and folds its bands.", "r²SCAN can choose the wrong magnetic order, or give one to a crystal that really has none."], "caution": "Some of these results are doubtful; see the notes after them.", "structure": {"cell": {"a": 8.618}, "sites": [["In", "4a", 0, 0, 0], ["Hf", "4b", 0.5, 0.5, 0.5], ["F", "24e", 0.2675, 0, 0]], "relaxed_in": "r²SCAN", "before_relaxation": {"source": "a calculated one from the Alexandria database", "space_group": "Fm-3m", "cell": {"a": 8.682}, "sites": [["In", "4a", 0, 0, 0], ["Hf", "4b", 0.5, 0.5, 0.5], ["F", "24e", 0.2684, 0, 0]]}}, "values": {"formation_energy_eV_per_atom": -3.322, "energy_above_hull_meV_per_atom": 166, "cohesive_energy_eV_per_atom": 5.08, "band_gap_eV": 0.77, "gap_is_direct": false, "least_direct_gap_eV": 0.85, "density_g_per_cm3": 4.23, "volume_Å3_per_atom": 20.0, "magnetic_order": "antiferromagnetic", "kind_of_order_is_decided_in_this_method": true, "net_moment_μB_per_formula_unit": 0.0, "formation_energy_with_spin_orbit_eV_per_atom": -3.318, "band_gap_with_spin_orbit_eV": 0.78, "dimensions_of_bonding": 3, "is_polar": false, "nearest_neighbours_Å": {"Hf–F": 2.0, "In–F": 2.3}, "neighbours": {"In": "6 F at 2.30 Å [InF₆ octahedron]", "Hf": "6 F at 2.00 Å [HfF₆ octahedron]", "F": "1 Hf at 2.00 Å and 1 In at 2.30 Å (Hf–F–In 180°)"}, "lowest_mixture_of_other_formulas": [{"formula": "InHf3F15", "space_group": "R-3c", "share_of_atoms": 0.792, "formation_energy_eV_per_atom": -3.815, "structure_is_by_analogy": true}, {"formula": "InF2", "space_group": "C2/c", "share_of_atoms": 0.188, "formation_energy_eV_per_atom": -2.498, "structure_is_from": "Alexandria"}, {"formula": "In", "share_of_atoms": 0.021}], "energy_above_that_mixture_meV_per_atom": 166}, "notes_on_the_results": {"notes": ["Through its 6 F, In shares corners with 6 Hf. Through its 6 F, Hf shares corners with 6 In.", "Where a spin is spread over several atoms, as here, the gap in r²SCAN was typically about half of HSE06's in our tests."]}, "run_times": {"relaxation_and_ground_state": ["The learned potential PET-MAD, first guess at the structure, which DFT may not use (8 atoms): 12 s on 4 vCPUs (AMD EPYC).", "r²SCAN single point, 6 runs: from 6 s (8 atoms, 6×6×6 k-mesh, light settings) to 19 s (16 atoms, 108 k-points, spin-polarised, light settings) on 4 vCPUs (AMD EPYC), summing to 70 s.", "r²SCAN single point (16 atoms, 256 k-points, spin-polarised): 15 s on 16 vCPUs (AMD EPYC).", "r²SCAN relaxation (8 atoms, 6×6×6 k-mesh, spin-polarised, 5 steps): 13 s on 4 vCPUs (AMD EPYC).", "r²SCAN single point with band energies, 2 runs (16 atoms, 256 k-points, spin-polarised): 14 s (bands at 33 k-points) and 15 s (bands at 49 k-points) on 16 vCPUs (AMD EPYC).", "r²SCAN single point with band energies (16 atoms, 32 k-points, bands at 10 k-points, spin-polarised): 16 s on 4 vCPUs (AMD EPYC).", "r²SCAN+SOC single point with band energies (16 atoms, 32 k-points, bands at 10 k-points): 21 s on 16 vCPUs (AMD EPYC).", "Together these used 25 vCPU-minutes."]}}